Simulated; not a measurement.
{"material": "HfO2 with Sc on 6.25% of the cation sites and compensating vacancies on 1.56% of the O sites, as a (001) film at +2% biaxial strain", "series": ["Fluorite oxides with 2 Sc on cation sites and 1 anion vacancy, in a cell of 32 formula units, as a (001) film at +2% strain: the host changes", "HfO2 with 2 X on cation sites and 1 anion vacancy, in a cell of 32 formula units, as a (001) film at +2% strain: the element X changes", "HfO2 with 2 Sc on cation sites and 1 anion vacancy, in a cell of 32 formula units, as a (001) film: the strain changes", "HfO2 with 2n Sc on cation sites and n anion vacancies, in a cell of 32 formula units, as a (001) film at +2% strain: the number n changes"], "method": "Plane-wave PAW DFT in our DFT code, with static nuclei, in a neutral periodic cell of 32 formula units, Hf30Sc2O63. Structures were searched with the learned potential PET-MAD, which also proposed the steps, and relaxed on r²SCAN+rVV10's forces at the k-point (¼, ¼, ¼). Values in r²SCAN, PBEsol and LDA are each relaxed again in that functional, on its own lattice, and HSE06's are single points on the r²SCAN+rVV10 structures. Energies, gaps and charges are taken on four k-points that include Γ, after a search for lower electronic states, which also tries spin in the main method, and in the others if the gap is narrow. A gap is between the last filled and the first empty level there, a defect's included. The smooth cutoff is centred at 570 eV, or 510 eV in HSE06. The film is a bulk cell with no surfaces, whose plane is held at this strain from the same composition's stress-free polar phase (positive is tensile). It can stretch and shear out of that plane. The polar phase's long axis is a, its polar and spacer layers alternate along b, and its polar axis is c. Space groups are those of the pure oxides. The starting state was tested for a plateau by relaxing its atoms further, towards 0.001 eV/Å, and then its cell if they moved, and any fall of over 0.5 meV per formula unit was kept. The reversed states and any minimum on a route weren't tested so. The cations are in one fixed quasi-random arrangement. Coordinations are Hoppe's effective ones, with their weighted bond lengths. The dopants' and vacancies' sites aren't searched again in the reversed state, so it can differ in energy. Uniform reversal is a climbing elastic band on which the rows of anions along c are held in step, as is the ions' net shift along a and b. The atoms are otherwise free. A barrier is its top over the starting state. That top wasn't tested for a second unstable direction, so a lower way may lie beside it. The polarisation is half the charge that a reversal moves along c, by Berry phases. Those phases, and the images' and the reversed state's energies, are at (¼, ¼, ¼). The steepest slope is the field along c at which the band's own path would run downhill throughout. Nothing is relaxed in a field, so it only estimates the intrinsic coercive field. Real films switch by nuclei and moving walls, at lower fields. The free path holds no atoms, and its barrier depends on the cell's size. It was searched with PET-MAD, on which its way between the saddles rests. The other methods have only the saddle that is highest in the main one.", "known_errors": ["The checks against measurements give mean differences, for r²SCAN+rVV10 unless another method is named. Our marks were set beforehand. A value's is in brackets, and changes between compositions or stresses have to be within 50% of their size, with 80% going the right way.", "The polarisation by the tetragonal route, against spontaneous ones inferred from Y-doped HfO2 films: 12% off on 3 values (mark 20%). This met our marks.", "That polarisation, against √3 times the remanent one of (111) HfO2 films with Ce, Y or Zr: 2.1 times as large on 5 values (mark 20%); the changes are 46% off; 2 of 2 go the right way. This missed our marks. A remanent value counts only the part of a film that is polar and switches.", "The steepest slope of a uniform reversal's energy against its polarisation, on the route where it's least, against the coercive fields along c of (111) HfO2 films with Ce, Y or Zr: 7.7 times as large on 5 values (mark 50%). This missed our marks. Films switch by nuclei and moving walls.", "Barriers have no measured values. Other dopants weren't checked, nor the effects of vacancies or strain.", "VASP's r²SCAN+rVV10 differs by 4% on 22 barriers (of 74 meV per formula unit on average).", "In undoped crystals, on 24 barriers (of 106 meV per formula unit on average), the differences from the RPA are 5% for r²SCAN+rVV10, 7% for r²SCAN, 5% for PBEsol, 9% for LDA and 12% for HSE06.", "The free path is searched twice, the second time harder, and the lower sound one is kept. ", "Our DFT code warns that the Berry phases' mesh is coarse, but 2×2×4 k-points changed 15 polarisations by 0.3% at most.", "Another quasi-random arrangement of the dopants changed 48 uniform barriers by 11% on average, and 37 meV per formula unit at most."], "doubts": ["Some of these results are doubtful; see the notes after them."], "starting_state": {"r²SCAN+rVV10": {"a_b_c_A": [5.329, 5.119, 4.999], "angles_deg": [89.8, 89.8, 90.0], "volume_per_cation_site_A3": 34.09, "by_element": {"Sc": {"coordination": 6.0, "bond_A": 2.147, "bader_charge_e": 2.12}, "Hf": {"coordination": 6.6, "bond_A": 2.14, "bader_charge_e": 2.73}, "O": {"coordination": 3.4, "bond_A": 2.14, "bader_charge_e": -1.37}}, "mean_anion_shifts_from_fluorite_A": {"tetragonal_along_a": 0.364, "polar_along_c": 0.253, "antipolar_along_c": 0.262}, "mean_stress_in_the_plane_GPa": 8.6}, "gap_eV": {"r²SCAN+rVV10": 3.9, "HSE06": 5.07}}, "uniform_reversal": {"by the tetragonal structure": {"motion": "The threefold oxygens go back through their fluorite sites, and the same layers end polar.", "barrier_meV_per_formula_unit": {"r²SCAN+rVV10": 57.3, "LDA": 57.1, "HSE06": 52.6}, "polarisation_uC_per_cm2": {"r²SCAN+rVV10": 43.4, "r²SCAN": 41.1, "PBEsol": 44.1, "LDA": 47.5}, "reversed_state's_energy_meV_per_formula_unit": {"r²SCAN+rVV10": 6.0, "r²SCAN": 6.4, "PBEsol": 5.7, "LDA": 5.4}, "no_field": "In r²SCAN+rVV10, r²SCAN, PBEsol and LDA the band takes another way, or is too irregular for one.", "r²SCAN+rVV10": {"tetragonal_minimum": "none, so the band may pass by other structures", "note": "A structure on the way lies below both polar states, so they're only metastable against it.", "anions'_mean_travel_against_the_cations_A": 0.504, "effective_charge_of_an_anion_over_that_travel_e": -1.86, "images": {"charge_switched_uC_per_cm2": [0.0, 3.7, 8.2, 12.4, 18.1, 23.6, 28.7, 34.4, 38.3, 37.2, 36.9, 37.0, 37.6, 39.6, 40.4, 40.8, 40.8, 40.7, 40.6, 44.8, 50.3, 58.1, 65.6, 72.1, 77.5, 82.8, 86.9], "energy_meV_per_formula_unit": [0.0, 5.8, 16.2, 22.8, 27.0, 24.8, 14.2, -8.7, -3.1, 22.0, 41.8, 54.0, 57.3, 54.8, 52.4, 48.5, 36.8, 8.2, -32.7, -40.9, -9.3, 11.7, 26.3, 30.2, 23.6, 12.3, 6.0], "largest_force_left_eV_per_A": 0.08}}, "top": {"r²SCAN+rVV10": {"a_b_c_A": [5.329, 5.119, 5.025], "angles_deg": [90.6, 86.0, 90.0], "volume_per_cation_site_A3": 34.18, "by_element": {"Sc": {"coordination": 5.3, "bond_A": 2.096, "bader_charge_e": 2.11}, "Hf": {"coordination": 6.0, "bond_A": 2.119, "bader_charge_e": 2.73}, "O": {"coordination": 3.1, "bond_A": 2.123, "bader_charge_e": -1.37}}, "mean_anion_shifts_from_fluorite_A": {"tetragonal_along_a": 0.329, "polar_along_c": 0.032, "antipolar_along_c": 0.056}, "mean_stress_in_the_plane_GPa": 6.1}, "gap_eV": {"r²SCAN+rVV10": 4.41, "HSE06": 5.56}}}, "with the layers changing roles": {"motion": "The spacer layers turn polar as the polar ones turn into spacers. Halfway is the Pbcn structure, or the tetragonal one where the antipolar shift vanishes.", "barrier_meV_per_formula_unit": {"r²SCAN+rVV10": 19.3, "r²SCAN": 12.5, "PBEsol": 16.5, "LDA": 24.6, "HSE06": 12.7}, "HSE06_along_the_band": {"about": "The r²SCAN+rVV10 top is image 3, where the start is 0. HSE06 was run on each inner image whose r²SCAN+rVV10 energy over the start is positive and exceeds 80% of HSE06's at that top, and its highest counts as its top. Its own path wasn't relaxed.", "energy_by_image_meV_per_formula_unit": {"2": 11.1, "3": 12.7, "11": 7.7}}, "polarisation_uC_per_cm2": {"r²SCAN+rVV10": 43.1, "r²SCAN": 40.4, "PBEsol": 43.6, "LDA": 47.3}, "steepest_slope_as_a_field_there_and_back_MV_per_cm": {"r²SCAN+rVV10": [38.9, 32.7], "r²SCAN": [37.7, 32.4], "PBEsol": [40.0, 33.3], "LDA": [43.5, 34.9]}, "reversed_state's_energy_meV_per_formula_unit": {"r²SCAN+rVV10": 6.0, "r²SCAN": 5.4, "PBEsol": 7.0, "LDA": 8.4}, "antipolar_shift_near_halfway_A": {"r²SCAN+rVV10": 0.29, "r²SCAN": 0.29, "PBEsol": 0.29, "LDA": 0.28}, "r²SCAN+rVV10": {"note": "A structure on the way lies below both polar states, so they're only metastable against it.", "anions'_mean_travel_against_the_cations_A": 0.5, "effective_charge_of_an_anion_over_that_travel_e": -1.86, "images": {"charge_switched_uC_per_cm2": [0.0, 3.3, 6.9, 11.1, 17.8, 30.1, 40.4, 46.7, 51.6, 60.7, 72.5, 78.5, 86.2], "energy_meV_per_formula_unit": [0.0, 7.1, 15.8, 19.3, 3.4, -1.9, -41.6, -72.7, -36.0, 2.2, 6.4, 12.8, 6.0], "largest_force_left_eV_per_A": 0.06}}, "top": {"r²SCAN+rVV10": {"a_b_c_A": [5.329, 5.119, 5.032], "angles_deg": [90.0, 92.4, 90.0], "volume_per_cation_site_A3": 34.28, "by_element": {"Sc": {"coordination": 5.7, "bond_A": 2.124, "bader_charge_e": 2.12}, "Hf": {"coordination": 6.3, "bond_A": 2.123, "bader_charge_e": 2.73}, "O": {"coordination": 3.2, "bond_A": 2.125, "bader_charge_e": -1.37}}, "mean_anion_shifts_from_fluorite_A": {"tetragonal_along_a": 0.383, "polar_along_c": 0.19, "antipolar_along_c": 0.263}, "mean_stress_in_the_plane_GPa": 5.4}, "gap_eV": {"r²SCAN+rVV10": 4.08, "HSE06": 5.23}}}, "across the cation planes": {"motion": "The threefold oxygens go on through a plane of cations, by the Pbcm structure. That moves charge the opposite way to the other two routes.", "barrier_meV_per_formula_unit": {"r²SCAN+rVV10": 168.4, "r²SCAN": 185.5, "PBEsol": 167.3, "LDA": 157.6, "HSE06": 201.7}, "polarisation_uC_per_cm2": {"r²SCAN+rVV10": 69.9, "r²SCAN": 71.7, "PBEsol": 69.4, "LDA": 67.8}, "steepest_slope_as_a_field_there_and_back_MV_per_cm": {"r²SCAN+rVV10": [17.6, 17.3], "r²SCAN": [18.6, 18.4], "PBEsol": [17.7, 17.5], "LDA": [17.6, 17.4]}, "reversed_state's_energy_meV_per_formula_unit": {"r²SCAN+rVV10": 2.2, "r²SCAN": 2.3, "PBEsol": 2.1, "LDA": 2.0}, "r²SCAN+rVV10": {"anions'_mean_travel_against_the_cations_A": 0.725, "effective_charge_of_an_anion_over_that_travel_e": -2.08, "images": {"charge_switched_uC_per_cm2": [0.0, 7.9, 18.2, 32.0, 49.8, 70.2, 90.1, 107.7, 121.7, 131.9, 139.8], "energy_meV_per_formula_unit": [0.0, 9.5, 41.9, 92.9, 144.5, 168.4, 145.5, 93.7, 42.7, 11.3, 2.2], "largest_force_left_eV_per_A": 0.03}}, "top": {"r²SCAN+rVV10": {"a_b_c_A": [5.329, 5.119, 4.845], "volume_per_cation_site_A3": 33.04, "by_element": {"Sc": {"coordination": 5.4, "bond_A": 2.109, "bader_charge_e": 2.1}, "Hf": {"coordination": 6.4, "bond_A": 2.14, "bader_charge_e": 2.72}, "O": {"coordination": 3.2, "bond_A": 2.128, "bader_charge_e": -1.36}}, "mean_anion_shifts_from_fluorite_A": {"tetragonal_along_a": 0.353, "polar_along_c": 0.598, "antipolar_along_c": 0.598}, "mean_stress_in_the_plane_GPa": 9.1}, "gap_eV": {"r²SCAN+rVV10": 3.61, "HSE06": 4.77}}}}, "easiest_uniform_route": {"r²SCAN+rVV10": "with the layers changing roles", "LDA": "with the layers changing roles", "HSE06": "with the layers changing roles"}, "lowest_free_path_found": {"search": "PET-MAD relaxed 14 paths, towards 3 reversed states. The one that was kept, by its r²SCAN+rVV10 top, began as the route with the layers changing roles, taken as a moving front. It has 2 high summits in PET-MAD, of which r²SCAN+rVV10 refined 1.", "barrier_meV_per_formula_unit": {"r²SCAN+rVV10": 15.3, "r²SCAN": 8.9, "PBEsol": 12.7, "LDA": 20.1, "HSE06": 9.0}, "PET-MAD": {"deepest_well_on_the_way_under_both_polar_states_meV_per_formula_unit": 86}, "r²SCAN+rVV10": {"barrier_eV_per_cell": 0.49, "barrier_over_the_lowest_uniform_one": 0.79, "rows_of_oxygen_at_the_top": {"under a fifth of the way": 11, "on their way": 5, "over four fifths of the way": 0}}, "top": {"r²SCAN+rVV10": {"a_b_c_A": [5.329, 5.119, 5.031], "angles_deg": [89.8, 92.4, 90.0], "volume_per_cation_site_A3": 34.28, "by_element": {"Sc": {"coordination": 5.8, "bond_A": 2.13, "bader_charge_e": 2.12}, "Hf": {"coordination": 6.4, "bond_A": 2.125, "bader_charge_e": 2.73}, "O": {"coordination": 3.3, "bond_A": 2.127, "bader_charge_e": -1.37}}, "mean_anion_shifts_from_fluorite_A": {"tetragonal_along_a": 0.384, "polar_along_c": 0.19, "antipolar_along_c": 0.267}, "mean_stress_in_the_plane_GPa": 5.6}, "gap_eV": {"r²SCAN+rVV10": 4.13, "HSE06": 5.29}}}, "changes": {"from": "HfO2 with Sc on 6.25% of the cation sites and compensating vacancies on 1.56% of the O sites, as a (001) film at 0% biaxial strain", "the barrier to uniform reversal by the tetragonal structure, in meV per formula unit": {"r²SCAN+rVV10": -13.1, "LDA": -7.3, "HSE06": -13.9, "methods_agree_on_the_sign": "yes among these, but there is no value in r²SCAN and PBEsol"}, "the barrier to uniform reversal with the layers changing roles, in meV per formula unit": "Not compared, as the two cases' bands pass by different structures halfway.", "the barrier to uniform reversal across the cation planes, in meV per formula unit": {"r²SCAN+rVV10": 0.0, "r²SCAN": 6.0, "PBEsol": -0.5, "LDA": -7.2, "HSE06": 6.8, "methods_agree_on_the_sign": "no"}, "the barrier on the lowest free path found, in meV per formula unit": {"r²SCAN+rVV10": -17.9, "r²SCAN": -23.7, "PBEsol": -17.5, "LDA": -12.6, "HSE06": -25.4, "methods_agree_on_the_sign": "yes", "note": "The other case's record lists a doubt on this. The two paths lead to different reversed states, by different routes, which the methods can rank differently."}, "the polarisation that reverses by the tetragonal structure, in μC/cm²": {"r²SCAN+rVV10": -6.9, "r²SCAN": -7.6, "PBEsol": -6.7, "LDA": -5.5, "methods_agree_on_the_sign": "yes"}, "the polarisation that reverses across the cation planes, in μC/cm²": {"r²SCAN+rVV10": 2.4, "r²SCAN": 3.1, "PBEsol": 2.2, "LDA": 0.8, "methods_agree_on_the_sign": "yes"}}, "r²SCAN+rVV10_structure_at_the_top_with_the_layers_changing_roles": {"cell_A": [[10.657, 0.0, 0.0], [0.0, 10.238, 0.0], [-0.42, 0.008, 10.054]], "fractional_positions": {"Sc": "0.0100 0.0059 0.0005; 0.2227 0.5131 0.2753", "Hf": "0.0259 0.0117 0.5028; 0.9850 0.2425 0.2467; 0.9817 0.2608 0.7685; 0.0221 0.5131 0.0065; 0.0127 0.5079 0.4983; 0.9865 0.7536 0.2554; 0.9786 0.7416 0.7514; 0.2305 0.0113 0.2516; 0.2296 0.9844 0.7655; 0.2519 0.2299 0.9809; 0.2753 0.2391 0.5045; 0.2301 0.5102 0.7474; 0.2677 0.7385 0.0058; 0.2634 0.7424 0.4979; 0.5101 0.0095 0.9988; 0.5282 0.0107 0.5098; 0.4997 0.2342 0.2588; 0.4853 0.2653 0.7703; 0.5166 0.5144 0.0048; 0.5099 0.5108 0.4911; 0.4830 0.7586 0.2633; 0.4806 0.7403 0.7490; 0.7389 0.0065 0.2491; 0.7367 0.9875 0.7712; 0.7618 0.2402 0.9974; 0.7785 0.2360 0.5061; 0.7334 0.4954 0.2612; 0.7289 0.5099 0.7469; 0.7693 0.7354 0.0034; 0.7658 0.7406 0.4947", "O": "0.1395 0.1479 0.1245; 0.1166 0.1480 0.3764; 0.1804 0.1096 0.6164; 0.1105 0.1380 0.8680; 0.0821 0.3990 0.1735; 0.1749 0.4064 0.4404; 0.0627 0.4101 0.6749; 0.1698 0.3990 0.9170; 0.1485 0.6396 0.1252; 0.1093 0.6398 0.3742; 0.1350 0.6435 0.6216; 0.1106 0.6395 0.8731; 0.0646 0.9122 0.1781; 0.1775 0.9029 0.4169; 0.0630 0.9022 0.6775; 0.1699 0.8978 0.9329; 0.3840 0.1374 0.1218; 0.3701 0.1051 0.3745; 0.4343 0.1485 0.6139; 0.3584 0.1086 0.8668; 0.4111 0.3572 0.3914; 0.3139 0.3461 0.6808; 0.4136 0.3494 0.9404; 0.4065 0.6281 0.1222; 0.3609 0.6197 0.3727; 0.3842 0.6059 0.6219; 0.3604 0.6081 0.8743; 0.3191 0.8558 0.1746; 0.4297 0.8473 0.4361; 0.3159 0.8402 0.6724; 0.4201 0.8509 0.9172; 0.6381 0.1426 0.1274; 0.6229 0.1417 0.3810; 0.6817 0.1089 0.6211; 0.6066 0.1373 0.8751; 0.5572 0.4027 0.1774; 0.6711 0.3992 0.4300; 0.5617 0.4106 0.6686; 0.6623 0.3964 0.9133; 0.6567 0.6215 0.1203; 0.6098 0.6372 0.3696; 0.6333 0.6428 0.6190; 0.6112 0.6433 0.8737; 0.5628 0.9140 0.1746; 0.6755 0.8987 0.4146; 0.5644 0.9037 0.6825; 0.6694 0.9025 0.9393; 0.8839 0.1103 0.1241; 0.8687 0.1029 0.3763; 0.9302 0.1401 0.6169; 0.8561 0.1175 0.8685; 0.8160 0.3454 0.1709; 0.9230 0.3503 0.4128; 0.8134 0.3480 0.6781; 0.9207 0.3505 0.9367; 0.9048 0.6207 0.1212; 0.8598 0.6096 0.3706; 0.8840 0.6075 0.6223; 0.8594 0.6055 0.8733; 0.8150 0.8415 0.1804; 0.9308 0.8427 0.4334; 0.8136 0.8399 0.6723; 0.9141 0.8492 0.9164"}}, "notes_on_the_results": {"doubts": ["In r²SCAN the band by the tetragonal structure falls into another phase, and has its top between two forms of that, so its top (52.3 meV per formula unit) isn't counted as this route's barrier.", "In PBEsol the band by the tetragonal structure falls into another phase, and has its top between two forms of that, so its top (51.1 meV per formula unit) isn't counted as this route's barrier.", "In r²SCAN+rVV10 the band with the layers changing roles passes through a structure 73 meV per formula unit below both polar states. The barrier that is given counts from the start, and the climb out of that structure is larger.", "In PET-MAD the free path passes through a structure 86 meV per formula unit below both polar states. The barrier that is given counts from the start, and the climb out of that structure is larger.", "On the free path HSE06 has only a point at the r²SCAN+rVV10 top, and is much lower there. Its own top may lie elsewhere on that path and be higher."]}, "run_times": ["tighter r²SCAN+rVV10 relaxations of the phases in our DFT code, 5 runs (95 atoms): 69 to 164 s each on 8 vCPUs (AMD EPYC 9755, Intel Xeon).", "one route's r²SCAN+rVV10 relaxations and elastic bands in our DFT code, with starts and steps from PET-MAD, 3 runs (95 atoms): 778 to 3,986 s each on 8 vCPUs (AMD EPYC 9755).", "a search for paths with PET-MAD, and its r²SCAN+rVV10 saddles in our DFT code, 2 runs (95 atoms): 1,387 to 2,373 s each on 16 vCPUs (AMD EPYC 9755).", "r²SCAN+rVV10 single points in our DFT code, with a search for lower electronic states and Bader charges (95 atoms): 2,113 s on 8 vCPUs (AMD EPYC 9755).", "the phases, bands and saddle relaxed again in r²SCAN, in our DFT code, with steps from PET-MAD (95 atoms): 3,221 s on 8 vCPUs (Intel Xeon 6975P-C).", "tighter r²SCAN relaxations of the phases in our DFT code (95 atoms): 221 s on 8 vCPUs (AMD EPYC 9755).", "r²SCAN single points in our DFT code, with a search for lower electronic states (95 atoms): 955 s on 8 vCPUs (Intel Xeon 6975P-C).", "the phases, bands and saddle relaxed again in PBEsol, in our DFT code, with steps from PET-MAD (95 atoms): 2,046 s on 8 vCPUs (AMD EPYC 9755).", "tighter PBEsol relaxations of the phases in our DFT code (95 atoms): 236 s on 8 vCPUs (AMD EPYC 9755).", "PBEsol single points in our DFT code, with a search for lower electronic states (95 atoms): 265 s on 8 vCPUs (AMD EPYC 9755).", "the phases, bands and saddle relaxed again in LDA, in our DFT code, with steps from PET-MAD (95 atoms): 2,832 s on 8 vCPUs (AMD EPYC 9755).", "tighter LDA relaxations of the phases in our DFT code (95 atoms): 184 s on 8 vCPUs (AMD EPYC 9755).", "LDA single points in our DFT code, with a search for lower electronic states (95 atoms): 238 s on 8 vCPUs (AMD EPYC 9755).", "HSE06 single points in our DFT code, with a search for lower electronic states, 2 runs (95 atoms): 37 to 73 s each on one H100.", "r²SCAN+rVV10 single points in our DFT code, with a search for lower electronic states and Berry phases (95 atoms): 3,773 s on 8 vCPUs (AMD EPYC 9755).", "r²SCAN single points in our DFT code, with a search for lower electronic states and Berry phases (95 atoms): 5,826 s on 8 vCPUs (Intel Xeon Platinum 8488C).", "PBEsol single points in our DFT code, with a search for lower electronic states and Berry phases (95 atoms): 993 s on 8 vCPUs (AMD EPYC 9755).", "LDA single points in our DFT code, with a search for lower electronic states and Berry phases (95 atoms): 1,094 s on 8 vCPUs (AMD EPYC 9755)."]}